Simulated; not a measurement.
{"formula": "Ge", "crystal": "Ge", "space_group": "Fd-3m", "property": "how much a point defect lowers the lattice thermal conductivity", "of": {"defect": "Fe on Ge's site", "site": "8a (0.125, 0.125, 0.125)", "charge": -2, "unpaired_electrons": 4, "guest's_distance_from_that_site_in_r²SCAN_Å": 0.02, "masses_amu": {"Fe": 55.8, "Ge": 72.6}, "1e20_per_cm3_as_percent_of_the_atoms": 0.23}, "series": ["Defects on Ge's site in Ge, at a charge of −2, as scatterers of heat", "Fe on Ge's site in Ge, at each charge, as a scatterer of heat", "Fe on Ge's site in different crystals, at a charge of −2, as a scatterer of heat"], "method": {"programs": "VASP 6.6.1 for the forces, phono3py 4.13 for three-phonon scattering and the Boltzmann equation, FourPhonon 1.3 for four-phonon scattering, and our own scripts for the sum over the three lowest branches, isotope scattering (by Tamura's formula), relaxations, force constants and T-matrix", "steps": ["The defect's spin and starting structure were taken from a separate search of ours in VASP, among several structures.", "It was relaxed in r²SCAN in supercells of 64 and 216 sites, and from r²SCAN's structure in HSE06 and in PBEsol in 64, each at that method's own lattice constants, in a uniform background charge, with its spin held. Since one k-point can distort a defect in the small supercell, r²SCAN relaxed it there with 4 symmetric ones, and the force that one alone then leaves was taken out of the other two methods' relaxations. Its distances and stretching constants are given for the large supercell in r²SCAN, and for the small one in the other two. ", "In each of those, force constants were calculated for the guest and its first neighbours, and for any far-moved or spin-bearing atoms and their neighbours, by moves of ±0.02 Å, with symmetry used for equivalent atoms. In r²SCAN's small supercell that was done for the nearest 17 atoms, out to about the second neighbours, and every method takes the outer ones' part from there. HSE06 and PBEsol take the change from the small supercell to the large one from r²SCAN. Further out, to about 11 Å, the change in the force constants comes from the defect's strain and the pure crystal's third-order constants.", "Each phonon's rate of scattering is the T-matrix's, which holds to all orders for one defect in an endless crystal (after Mingo and others, 2010). It's averaged over the defect's orientations, multiplied by the concentration, and added to the phonon's other rates. A rate that is given for a frequency is a weighted mean over the phonons within about 12% of it, each scaled to it as the fourth power (or within about 20% and as the square, for the pure crystal's). So near a sharp resonance it can be far from the rate at that very frequency. Mass and bonds interfere, so their separate parts don't add up to the whole. A resonance here is a frequency at which one scattering channel's phase shift rises through an odd multiple of π/2, where that channel scatters as strongly as it can. It may be sharp or very broad, and is counted only if the shift goes on by at least 0.1π before it falls back. The shifts are found with the crystal's spectrum smoothed over about 0.2% of its highest frequency, so a resonance that needs a sharper feature of that spectrum, such as a flat band's edge, isn't counted. In 200 tests on coarser grids of frequencies and wavevectors, 96% gave the same result within 3%. In the others the lowest resonance moved by up to 60%, or was found on only one grid.", "The pure crystal was relaxed in each method, at 0 K and with no thermal expansion. HSE06's was relaxed in r²SCAN with the hybrid's change in the forces and stress added, as found in a supercell of 64 atoms.", "Its harmonic force constants come from moving each atom by ±0.02 Å, in r²SCAN in a supercell of 216 atoms. HSE06's and PBEsol's are those, plus the method's own difference from r²SCAN in 64 atoms. Each supercell has one k-point, away from Γ, and a cutoff of 420 eV. The host's Ge has its d shell in the PAW core.", "Its third- and fourth-order constants were fitted to the forces in small, randomly shaken supercells, in r²SCAN and in PBEsol. HSE06 has no fit of its own. It takes r²SCAN's, with the third order multiplied by 1.01, the ratio of the two methods' cubic forces in one shaken supercell.", "The conductivity is the lattice's alone, with three-phonon, four-phonon and natural isotope scattering, and is a mean over directions unless one is named. Relaxation times were summed over a mesh of 29,791 wavevectors, except in the three lowest branches, which our own script summed over 6,000 distinct ones that crowd towards Γ. There the three- and four-phonon rates are interpolated, with the three-phonon ones near Γ calculated on meshes two and four times as fine. For longer waves than were calculated, both are taken to fall as the square of the frequency. What the full solution of the Boltzmann equation adds to the relaxation times' result was taken from a mesh of 9,261 wavevectors, and the tunnelling between branches was added."], "known_error": "This method missed our pass mark against measurements at 300 K. For 11 impurities that give few free carriers, r²SCAN's added thermal resistivity is typically off by a factor of 1.6, either way, where the mark was 1.5. The worst three are off by 2.5 to 3, and the conductivity itself typically by 22%. Of 21 pairs of their samples that differ clearly, 15 are in the right order. A twelfth impurity gave no result. It's much worse for dopants that give free carriers. For five in Si, 3C-SiC and GaN, the measured added resistivity is typically four times r²SCAN's, and can be far more, probably because the carriers' own scattering is left out. So these values aren't those of a crystal with that many free carriers. The change in the force constants is cut off beyond the nearest atoms, in every method alike. Against r²SCAN's own forces for a frozen sound wave, on ten dopants, that put the bonds' part of the scattering off by about 10% in the middle of the acoustic band, and by a typical factor of 1.5 (2.7 at worst) at the lowest frequencies tested, either way. Against published calculations of 12 defects, r²SCAN's added resistivity is within 40% for nine. For three shallow dopants it's about two to four times smaller than theirs, which we haven't explained."}, "results": {"r²SCAN": {"mean_conductivity_at_300_K_without_free_carriers_W_per_m_K": {"pure": 57.9, "1e17 per cm³": 57.8, "1e18 per cm³": 57.2, "1e19 per cm³": 52.2, "1e20 per cm³": 35.3, "1e21 per cm³": 14.7}, "defects_per_cm3_that_lower_it_by": {"a tenth": 1e+19, "half": 1.9e+20}, "with_1e20_defects_per_cm3": {"fall_at_300_K_percent": 39, "added_thermal_resistivity_at_300_K_m_K_per_kW": 11, "conductivity_at_300_K_with_part_of_the_scattering_W_per_m_K": {"the change of mass alone": 56.8, "the change of the bonds alone": 34.9}, "other_conductivities_W_per_m_K": {"at 200 K": {"pure": 90.7, "with_defects": 48.8}, "at 400 K": {"pure": 42.4, "with_defects": 27.9}, "at 600 K": {"pure": 27.0, "with_defects": 19.7}, "with boundaries that limit free paths to 20 nm, at 300 K": {"pure": 8.64, "with_defects": 6.86}, "with boundaries that limit free paths to 100 nm, at 300 K": {"pure": 19.9, "with_defects": 13.1}, "with boundaries that limit free paths to 1000 nm, at 300 K": {"pure": 37.5, "with_defects": 21.7}}, "below_which_half_of_the_heat_is_carried_by_relaxation_times_at_300_K": {"frequency_THz": {"pure": 1.7}, "free_path_nm": {"pure": 270}}, "mean_scattering_rates_of_phonons_at_300_K_per_ns": {"0.5 THz": {"by_the_defects": 0.073, "by_their_mass_alone": 0.00058, "by_their_bonds_alone": 0.073, "in_the_pure_crystal": 0.72}, "1 THz": {"by_the_defects": 1.4, "by_their_mass_alone": 0.01, "by_their_bonds_alone": 1.5, "in_the_pure_crystal": 3.2}, "1.5 THz": {"by_the_defects": 14, "by_their_mass_alone": 0.067, "by_their_bonds_alone": 16, "in_the_pure_crystal": 8.7}, "2 THz": {"by_the_defects": 110, "by_their_mass_alone": 0.51, "by_their_bonds_alone": 110, "in_the_pure_crystal": 21}, "3 THz": {"by_the_defects": 57, "by_their_mass_alone": 2.1, "by_their_bonds_alone": 59, "in_the_pure_crystal": 58}, "4 THz": {"by_the_defects": 9.6, "by_their_mass_alone": 1.2, "by_their_bonds_alone": 10, "in_the_pure_crystal": 55}}}, "lowest_resonance": {"frequency_THz": 1.9}, "the_guest's_neighbours": [{"to": "4 Ge", "distance_Å": 2.37, "stretching_constant_eV_per_Å2": 7.2}], "Ge's_neighbours_in_the_pure_crystal": [{"to": "4 Ge", "distance_Å": 2.46, "stretching_constant_eV_per_Å2": 6.8}], "principal_stiffnesses_against_moving_that_atom_alone_eV_per_Å2": {"Fe": [9.9, 10.9, 11.0], "Ge in the pure crystal": [11.7, 11.7, 11.7]}}, "HSE06": {"mean_conductivity_at_300_K_without_free_carriers_W_per_m_K": {"pure": 63.6, "1e17 per cm³": 63.5, "1e18 per cm³": 62.6, "1e19 per cm³": 56.0, "1e20 per cm³": 36.6, "1e21 per cm³": 14.7}, "defects_per_cm3_that_lower_it_by": {"a tenth": 7.8e+18, "half": 1.6e+20}, "with_1e20_defects_per_cm3": {"fall_at_300_K_percent": 43, "added_thermal_resistivity_at_300_K_m_K_per_kW": 12, "conductivity_at_300_K_with_part_of_the_scattering_W_per_m_K": {"the change of mass alone": 62.4, "the change of the bonds alone": 36.1}, "other_conductivities_W_per_m_K": {"at 200 K": {"pure": 99.6, "with_defects": 50.0}, "at 400 K": {"pure": 46.5, "with_defects": 29.1}, "at 600 K": {"pure": 29.7, "with_defects": 20.7}, "with boundaries that limit free paths to 20 nm, at 300 K": {"pure": 8.86, "with_defects": 7.02}, "with boundaries that limit free paths to 100 nm, at 300 K": {"pure": 20.7, "with_defects": 13.4}, "with boundaries that limit free paths to 1000 nm, at 300 K": {"pure": 39.8, "with_defects": 22.0}}, "below_which_half_of_the_heat_is_carried_by_relaxation_times_at_300_K": {"frequency_THz": {"pure": 1.7}, "free_path_nm": {"pure": 320}}, "mean_scattering_rates_of_phonons_at_300_K_per_ns": {"0.5 THz": {"by_the_defects": 0.095, "by_their_mass_alone": 0.00056, "by_their_bonds_alone": 0.095, "in_the_pure_crystal": 0.64}, "1 THz": {"by_their_mass_alone": 0.0097, "in_the_pure_crystal": 2.8}, "1.5 THz": {"by_their_mass_alone": 0.063, "in_the_pure_crystal": 8.0}, "2 THz": {"by_the_defects": 120, "by_their_mass_alone": 0.47, "by_their_bonds_alone": 120, "in_the_pure_crystal": 18}, "3 THz": {"by_the_defects": 57, "by_their_mass_alone": 2.1, "by_their_bonds_alone": 59, "in_the_pure_crystal": 58}, "4 THz": {"by_the_defects": 13, "by_their_mass_alone": 1.6, "by_their_bonds_alone": 14, "in_the_pure_crystal": 53}}}, "lowest_resonance": {"frequency_THz": 1.9}, "the_guest's_neighbours": [{"to": "4 Ge", "distance_Å": 2.41, "stretching_constant_eV_per_Å2": 7.2}], "Ge's_neighbours_in_the_pure_crystal": [{"to": "4 Ge", "distance_Å": 2.46, "stretching_constant_eV_per_Å2": 7.2}], "principal_stiffnesses_against_moving_that_atom_alone_eV_per_Å2": {"Fe": [9.4, 10.5, 10.9], "Ge in the pure crystal": [12.1, 12.1, 12.1]}}, "PBEsol": {"no_result": "Relaxed in PBEsol, in the small supercell, its highest filled level lies only 0.08 eV below the lowest empty one of that spin. Its vibrations would then mix those levels, which force constants don't describe."}}, "structure": {"host": {"cell_in_Å": {"r²SCAN": {"a": 5.68}, "HSE06": {"a": 5.675}, "PBEsol": {"a": 5.701}}, "sites_in_r²SCAN": [["Ge", "8a", 0.125, 0.125, 0.125]], "origin_choice": 2, "starting_structure": "a measured one from the Crystallography Open Database"}, "the_guest's_place_in_r²SCAN_as_fractions_of_the_cell": [0.127, 0.123, 0.123], "nearby_atoms_in_r²SCAN_in_Å_from_the_guest_with_x_along_a_and_y_in_the_plane_of_a_and_b": [["Fe", 0.0, 0.0, 0.0], ["Ge", 1.35, -1.36, 1.39], ["Ge", 1.35, 1.4, -1.35], ["Ge", -1.36, 1.37, 1.37], ["Ge", -1.39, -1.36, -1.35], ["Ge", 2.8, 0.05, -2.8], ["Ge", -0.06, -2.82, -2.81], ["Ge", 2.81, -2.82, 0.06], ["Ge", -2.83, -0.02, -2.81], ["Ge", -2.83, 0.04, 2.83], ["Ge", 2.82, -0.02, 2.84], ["Ge", -0.05, 2.84, 2.83], ["Ge", -2.84, -2.83, -0.03], ["Ge", 2.82, 2.85, -0.03], ["Ge", 0.03, 2.85, -2.82], ["Ge", -2.83, 2.84, 0.05], ["Ge", 0.03, -2.83, 2.84]]}, "notes": {"on all the methods": ["These values are for this defect alone, spread at random, with no clusters or precipitates. The higher concentrations may be far more than the crystal can dissolve.", "A charged defect comes with free carriers or with other defects that balance its charge, and their own scattering is left out, as is any heat that carriers conduct. For a shallow dopant, the free carriers can scatter more than the dopant does.", "Scattering by the defect's spin, or by its hopping between equivalent distortions, is left out.", "Spin–orbit coupling is left out.", "In r²SCAN, the added resistivity at 1e20 per cm³ changes by 2% without the finest mesh of wavevectors, by relaxation times, and by 0.23% if the second neighbours' own force constants come from the strain alone.", "The pure crystal's band gap closes, or nearly so, at Γ in PBEsol. The supercells' k-points avoid Γ, and have a gap.", "The pure crystal's own force constants and scattering rates were calculated once beforehand, in 178 core-hours, which the runs below leave out.", "VASP prints its BRMIX warning once in a charged cell's first, rough run, since that starts from neutral atoms' density. That one is harmless."]}, "run_times": ["r²SCAN relaxation in VASP, 3 runs (64 to 216 atoms): 711 to 4,831 s each on 32 vCPUs (AMD EPYC, Intel Xeon).", "r²SCAN relaxation in VASP (64 atoms): 939 s on 16 vCPUs (AMD EPYC).", "r²SCAN force constants in VASP, 3 runs (64 atoms): 938 to 2,703 s each on 16 vCPUs (AMD EPYC, Intel Xeon).", "the change in the force constants, and the supercell's stability, 6 runs: 1 to 3 s each on 4 vCPUs (AMD EPYC, Intel Xeon).", "r²SCAN force constants in VASP, 4 runs (216 atoms): 2,841 to 8,469 s each on 32 vCPUs (AMD EPYC, Intel Xeon).", "the change in the force constants, matched between the supercells, 2 runs: 1 to 2 s each on 4 vCPUs (AMD EPYC, Intel Xeon).", "the T-matrix, and the Boltzmann equation in phono3py, 2 runs: 269 to 316 s each on 16 vCPUs (AMD EPYC, Intel Xeon).", "the scattering's phase shifts, for any resonances, 2 runs: 85 to 101 s each on 16 vCPUs (AMD EPYC, Intel Xeon).", "HSE06 relaxation in VASP (64 atoms): 4,011 s on 16 vCPUs (Intel Xeon).", "HSE06 single point, with the orbitals' phases, in VASP (64 atoms): 3,491 s on 16 vCPUs (Intel Xeon).", "HSE06 force constants in VASP, 3 runs (64 atoms): 9,641 to 15,836 s each on 16 vCPUs (AMD EPYC, Intel Xeon).", "PBEsol relaxation in VASP (64 atoms): 457 s on 16 vCPUs (AMD EPYC)."]}